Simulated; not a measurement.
{"formula": "Rb2TeI6", "space_group": "Fm-3m", "property": "electric field gradients and quadrupole couplings", "method": {"name": "r²SCAN+rVV10", "program": "dft", "known_error": "In our tests on 74 crystals, 83 quadrupole couplings of various elements lay typically 10% from the measured ones, and within 25% four times in five, though small ones can be far off."}, "notes": ["The gradients are for atoms at rest. Vzz is the tensor's principal value of largest size. A coupling is the size of eQVzz/h, for the isotope's tabulated quadrupole moment Q (Stone, IAEA, INDC(NDS)-0833, 2021).", "Spin–orbit coupling is left out, which can move the gradients at and beside Te and I. In our tests it moved some heavy elements' by next to nothing, and Bi's in Bi₂Se₃ by over half.", "The remaining notes are on the crystal's structure and ground state.", "The gap of a halide in r²SCAN+rVV10 is typically 25 to 35% too narrow, by our tests.", "With spin–orbit coupling a gap in r²SCAN+rVV10 is usually too narrow, so it needn't be nearer the real one than the gap without."], "caution": "The crystal's structure or ground state is in some doubt; see the notes after the results.", "values": {"sites": {"Rb": {"Vzz_1e21_V_per_m2": 0.0}, "Te": {"Vzz_1e21_V_per_m2": 0.0}, "I": {"Vzz_1e21_V_per_m2": 59.5, "asymmetry": 0.0, "Vzz_axis": "along ⟨100⟩ (towards a neighbouring Te)", "isotope": "127I", "quadrupole_coupling_size_MHz": 989, "highest_NQR_line_MHz": 297}}}, "structure": {"cell": {"a": 11.579}, "sites": [["Rb", "8c", 0.25, 0.25, 0.25], ["Te", "4a", 0, 0, 0], ["I", "24e", 0.2535, 0, 0]], "relaxed_in": "r²SCAN+rVV10", "starting_structure": "a calculated one from the Materials Cloud three-dimensional crystals database, as copied in the data set Massive Atomic Diversity"}, "ground_state": {"method": "r²SCAN+rVV10", "program": "dft", "energy_above_hull_meV_per_atom": 11, "magnetic_order": "none"}, "notes_on_the_results": {"notes": ["Among the atoms of I, Vzz lies along 3 different directions.", "By Löwdin's projections, I's p orbital along the axis of Vzz holds 1.49 electrons, and the two across it 1.94 each on average. These counts move charge from anions to cations, so they compare only between sites with like neighbours, and to about 0.03 electron. In our tests such counts followed large changes of a gradient, but not always those of about 10%.", "The remaining notes are on the crystal's structure and ground state.", "The crystal lies 11 meV per atom above another structure of this formula, one built by analogy with a form of K₂TeI₆, in space group P2_1/c.", "Another structure of this formula, one from the Materials Project in space group P4/mnc, lies 9 meV per atom below the crystal."]}, "run_times": {"this_property": ["r²SCAN+rVV10 single point with electric field gradients (9 atoms, 5×5×5 k-mesh): 13 s on 4 vCPUs (AMD EPYC).", "r²SCAN+rVV10 single point (9 atoms, 5×5×5 k-mesh): 20 s on 4 vCPUs (AMD EPYC).", "Together these used 2.2 vCPU-minutes."]}}